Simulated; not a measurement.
{"formula": "AgCdInSe3", "space_group": "Cm", "property": "point defect", "of": {"defect": "Co on In's site"}, "method": {"name": "DD-RSH-CAM supercell at one k-point, with the atoms held where r²SCAN+rVV10 left them after a search in PBEsol, and corrected for its size", "program": "VASP 6.6.1, with our DFT code for the band gap and the permittivities, and pydefect 0.10.1 for the correction", "known_error": "Only four levels of V to Ni in semiconductors were checked, which were 0.5 eV from measured ones on average and up to 1.2."}, "notes": ["Those differ slightly, which adds to the error of any difference between the runs, and can by itself fail a check.", "VASP then ran DD-RSH-CAM on three of the defect's structures and on the perfect cell, with the atoms held. Those are the states that were stable in r²SCAN or might become so, with any other spin that lay lowest in PBEsol but that neither of the two could hold, and the hybrid hasn't tested any other charge. The valence-band top is the perfect cell's highest level, moved by r²SCAN's step from its k-point to the true top, and the gap of 1.1 eV is DD-RSH-CAM's by our DFT code. DD-RSH-CAM's share of exact exchange falls from 100% at short range to 12% at long range, which is the inverse of the crystal's electronic permittivity, and is half way between at 0.4 Å.", "Where Co has a partly filled d or f shell, its levels are less sure, since its structures and spins come from semilocal functionals, and a hybrid too can misplace such a shell.", "An electron that might trap itself beside it wasn't sought. Only the nearest neighbours are listed, so longer bonds may be left out.", "The remaining notes are on the crystal's structure and ground state.", "r²SCAN+rVV10 puts Cu's and Ag's filled d levels too high, so such a compound's gap is typically 0.6 to 1.1 eV too narrow, and can close."], "caution": "Some of these results are doubtful; see the notes after them.", "values": {"host_band_gap_eV": 1.1, "stable_charges": [0, -1], "transition_levels": [{"charges": "0/-1", "above_valence_band_eV": 0.05, "below_conduction_band_eV": 1.05}]}, "structure": {"cell": {"a": 14.222, "b": 4.262, "c": 6.125, "beta": 115.62}, "sites": [["Ag", "2a", 0, 0, 0], ["Cd", "2a", 0.3344, 0, 0.3319], ["In", "2a", 0.6626, 0, 0.6458], ["Se", "2a", 0.1652, 0, 0.9042], ["Se", "2a", 0.4988, 0, 0.2459], ["Se", "2a", 0.831, 0, 0.5826]], "relaxed_in": "r²SCAN+rVV10", "starting_structure": "a calculated one, made by putting other elements into a structure from the Materials Project or the Crystallography Open Database and relaxing it with the learned potential PET-OMat"}, "ground_state": {"method": "r²SCAN+rVV10", "program": "our DFT code", "energy_above_hull_meV_per_atom": 14, "magnetic_order": "none"}, "notes_on_the_results": {"notes": ["Charges from +2 to −4 were calculated, in a supercell of 48 atoms whose images lie 10.5 Å apart. There, at one mean-value k-point, away from Γ, VASP relaxed 33 defect structures with PBEsol, and then, with r²SCAN+rVV10, the best at each charge that the defect held. A relaxation stops, often at its first step in the second functional, once it is predicted to gain under 4 meV more in the first or 8 meV in the second, and that gain is counted. One that runs out of steps may have up to 50 meV left. The size correction (after Kumagai and Oba) uses a static permittivity of 10.0 to 11.1 by axis, from our DFT code's perturbation theory with r²SCAN. That functional gives this crystal a direct gap of only 0.22 eV, so the permittivity is a rough one, from a coarse k-mesh that avoids the points of high symmetry.", "As the Fermi level rises through the gap, the defect's charge goes from 0 to −1. (0/−1) lies 0.05 eV above the valence-band top and 1.05 eV below the conduction-band bottom. No positive state was found to be stable in the gap.", "Counting from the valence-band top, the study from r²SCAN+rVV10's energies, in HSE06's gap of 0.7 eV, has (0/−1) at 0.19 eV. That puts (0/−1) 0.55 eV below HSE06's conduction-band bottom.", "At a charge of 0, with four unpaired electrons and 77% of the atoms' spin on one Co, it has 4 Se at 2.32 to 2.44 Å, where In had 4 Se at 2.55 to 2.65 Å. At a charge of −1, with three unpaired electrons and 97% of the atoms' spin on one Co, it has 4 Se at 2.35 to 2.44 Å, where In had 4 Se at 2.55 to 2.65 Å.", "In DD-RSH-CAM some of the charge is in a band at a charge of −4, so that state is left out.", "At a charge of 0, DD-RSH-CAM leaves a force of 1.6 eV/Å, net of any in the perfect cell, on an atom, so that state might gain up to some tenths of an eV by relaxing."]}, "run_times": {"this_property": ["Our DFT code, r²SCAN DFPT permittivity and Born charges with their ground state (6 atoms, 243 k-points, further k-points of its own for the field's response): 3.5 min on 4 vCPUs (Intel Xeon 6975P-C).", "Our DFT code, RPA@r²SCAN dielectric matrix at one q-point with its ground state (6 atoms, 6 k-points, 698 empty bands, 150 eV screening cutoff): 18 s on 16 vCPUs (AMD EPYC).", "Our DFT code, DD-RSH-CAM single point (6 atoms, 135 k-points): 3.2 min on 16 vCPUs (AMD EPYC).", "Our DFT code, DD-RSH-CAM's screened stand-in single point with band energies (6 atoms, 135 k-points, bands at 1 k-point): 2.8 min on 16 vCPUs (AMD EPYC).", "Our DFT code, r²SCAN single point, 2 runs (6 atoms): 9 s (60 k-points) and 12 s (243 k-points) on 4 vCPUs.", "Our DFT code, r²SCAN single point with band energies, 4 runs (6 atoms, 135 k-points): from 10 s (bands at 5 k-points) to 32 s (bands at 205 k-points) on 4 vCPUs, summing to 80 s.", "Our DFT code, HSE06 single point with band energies, 2 runs (6 atoms, 135 k-points): 2.5 min (bands at 1 k-point) and 3.6 min (bands at 5 k-points) on 16 vCPUs (AMD EPYC).", "Our DFT code, HSE06 single point (6 atoms, 135 k-points): 2.6 min on 16 vCPUs (AMD EPYC).", "Our DFT code, r²SCAN DFPT permittivity and Born charges with their ground state (6 atoms, 48 k-points): 3.6 min on 4 vCPUs (AMD EPYC).", "Our DFT code, r²SCAN DFPT Γ-point phonons with their ground state (6 atoms, 48 k-points): 4.3 min on 16 vCPUs (AMD EPYC).", "pydefect, finite-size charge corrections, 38 runs: 2 to 3 s each on 4 vCPUs, summing to 83 s.", "Its runs, timed or not, include those on the perfect crystal, and the semilocal search for the defect's structures."]}}